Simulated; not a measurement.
{"film": "amorphous In–Ga–Zn oxide (In:Ga:Zn = 1:3:6)", "defect": "one added O", "series": "Added O atoms in amorphous In–Ga–Zn oxide (In:Ga:Zn = 1:3:6), from site to site", "method": "Plane-wave PAW DFT in our DFT code, at the one k-point (¼, ¼, ¼) and at the film's own fixed lattice. r²SCAN found the structures, with the middle of a smooth cutoff at 330 eV in the searches and then at 540 eV. HSE06, DD-PBE0 and HISS are single points at those structures, at 510 eV. DD-PBE0 has 1/ε∞ = 0.288 of exact exchange, by the film's calculated ε∞, and HISS is a double range-separated hybrid. An even number of electrons was relaxed without spin, and then tested for a lower magnetic state in r²SCAN, but in the hybrids only at a peroxide's saddles with a narrow gap. \"HSE06, relaxed\" is no single point, but has each structure converged again in HSE06. At each charge DFT relaxed starting structures about the site. Where a first round of those gave a form of the wanted sort, with an even number of electrons, a learned potential proposed more. The lowest form of that sort was taken, which needn't be the lowest in the cell. Where hops were searched, it then settled, step by step, into any lower minimum that it reaches with its charge kept, either over less than 0.2 eV or, if that minimum is no hop away, by a way no higher than its lowest hop. The film wasn't annealed about it. At −2 the added O is an oxide ion like the rest, and is taken to be the one that is left over when all O are matched to the perfect film's sites by the least movement. At 0 two O are bonded, as a peroxide. The first starts lay within about 3.5 Å of the chosen O, and were followed wherever they relaxed to. The charge −1, which has one hole within 4.2 Å of the added O, was searched from their forms. A single hole counts as trapped if two atoms have at least 0.45 of its spin in r²SCAN, by Hirshfeld's moments. r²SCAN tends to spread a hole, and to distort the film too little about it. It may find none where a hybrid would, and the hybrids' single points may bind one too weakly. That, or a missed form, would make the correlation energy U too low. So a hole was also relaxed in HSE06 directly, with the metals pushed back from one O near the defect, and the spin set there. It began from r²SCAN's lowest minimum, or from the form with no hole, and r²SCAN's starts may include its result. In \"HSE06, relaxed\", levels and comparisons between sites take the lower of the two forms, unless that hole went over 4.2 Å away. Where it's over 0.1 eV the lower, those comparisons leave out the other methods' values that involve this charge, as a film's means always do. They leave out those values in every method where HSE06's hole didn't stay at the defect, and r²SCAN's lies over 0.2 eV above one that spread or went elsewhere. A formation energy has the Fermi level at the same method's conduction edge, counts O from ½O₂ at rest, and has Kumagai and Oba's correction for a charge's images. A level (q/q′) is the Fermi level at which those charges' lowest forms tie. Unless they say otherwise, levels are counted from the same method's conduction edge in the perfect cell, with its atoms at rest, so a positive one is in the band. The valence edge is that cell's highest filled level, and a level under it means that the holes would rather be in the band. Two charges' forms may lie at different places, and what is calculated from both then includes the energy of that move. The edges are from a 2×2×2 mesh through Γ. Electrons that spread over more than a quarter of the atoms are the band's, and give no value. Atoms' charges and spins, lengths and harmonic wavenumbers are r²SCAN's, the last with all but the defect's own atoms held. A free energy adds the ideal gases, those atoms' modes and an O₂'s spin states, less the chosen O's three modes for each O of the film that those atoms include or replace, and no other change in the film's vibrations or edges. To see whether the glass itself had relaxed, each of r²SCAN's forms was undone and relaxed, which can miss a gain. A form one hop away wasn't, and may include one. It's the end of a hop that was recorded, and others may end lower. In, Ga and Zn count as bonded to O, F or N within 2.65, 2.35 and 2.5 Å, and to Cl within 0.35 more. Two anions are bonded within 2.1 Å, or 2.3 with Cl. A metal's count of O leaves out an added O₂. Its bond to O is broken or made if it passes that length by 0.15 Å on both sides. Coordinates are in Å from the middle of the defect's anions, or from the O that has most of a lone hole, as are a form's distances to the chosen site and to other forms. The film's change leaves out any atom that is added or taken out, with its bonds.", "film's_making": "The film is modelled by 8 cubic, periodic and stoichiometric cells of 154 atoms, with no surface and no hydrogen of their own. A learned potential cooled each from a melt, at 10 K/ps from 1,900 to 700 K, at no pressure. r²SCAN relaxed the cells to zero pressure, though a cube keeps a shear stress of about 1 GPa, and aged them: it put a vacancy (neutral, and +2) or a proton at each O, or a hydride beside each metal atom, relaxed, undid that and relaxed again, and kept any form that was over 0.04 eV lower with no O–O or metal–metal bond. A wider search can still find lower ones. A sputtered or ALD film isn't made so, and its structure may differ.", "known_errors": "At 30 sites of ten such defects in three compositions, r²SCAN's search was repeated with up to twice the starts and other random shakes. Of their 55 forms, 51 kept their energy within 0.05 eV. The other four differed by 0.3 to 0.5 eV (20 to 35% of r²SCAN's mean gap), two each way, so a search can miss a lower form. In cells four times as large, relaxed again in r²SCAN at the lower cutoff and with no new search, 55 formation energies moved by 0.13 eV, and 39 levels by 0.12 (root mean squares; both about 9% of that gap). Those of charged added O, of two holes and of two trapped electrons moved by up to 0.5. At the same structures, 16 r²SCAN levels differed in VASP by 0.04 eV, and 47 formation energies by 0.08 (root mean squares; 3 and 6% of that gap). From each method's conduction edge, 27 two-electron levels of added O, and of N, F or Cl in an O's place, lay on average 0.60 eV higher in r²SCAN than in the RPA with G₀W₀'s edge, and 0.42 higher in HSE06 (20 and 14% of G₀W₀'s gap). DD-PBE0's and HISS's differed from the RPA's by 2 and 4% of it (root mean squares).", "lab_check": "No energy or level of this defect in an amorphous film was compared with a measurement, so those and their trends with composition are unchecked. We found no sound measured energy of a peroxide of In, Ga or Zn. In crystals, the enthalpies of making Li₂O₂, SrO₂ and BaO₂ from their metals' oxides and O₂ were compared with measured ones, at 298 K and with r²SCAN's harmonic modes. HSE06's were too high by 0.29 eV for each added O (a root mean square; 49% of their size), which misses our bar of 0.2 eV, DD-PBE0's by 49%, HISS's by 41% and r²SCAN's by 27%. HSE06's changes between metals were off by 17% of the measured changes, within our bar of 50%. HSE06's gap of amorphous InGaZnO₄ is 21% under measured ones, and DD-PBE0's and HISS's are 8 to 9% over.", "cell": {"atoms": "In7 Ga21 Zn42 O84", "side_Å": 12.47, "film's_density_g/cm³": 5.44}, "site": "cell 4, site 108, an O that was chosen at random, apart from its cell's others, though its defect then led to a lower form of the cell", "cell's_gap_eV": {"r²SCAN": 1.45, "HSE06": 2.63, "DD-PBE0": 3.7, "HISS": 3.52, "HSE06, relaxed": 2.72}, "calculated_static_permittivity_in_the_correction": 11.7, "charges": [{"charge": "0", "starting_structures": "48", "it_is": "a peroxide ion", "bonds": ["O–O at 1.495 Å"], "its_anions": [{"atom": "O", "its_metals_(and_how_many_O_each_has)": "Zn at 1.97 Å (4 O), In at 2.19 Å (5 O)", "Bader_charge_e": -0.68}, {"atom": "O", "its_metals_(and_how_many_O_each_has)": "Ga at 1.86 Å (4 O), Zn at 2.13 Å (5 O), Zn at 2.23 Å (5 O)", "Bader_charge_e": -0.73}], "from_the_chosen_site_Å": 2.64, "film's_change": {"furthest_move": "O by 0.61 Å", "move_over_0.5_Å": "1 O", "bonds_broken": "1 Zn–O"}, "atoms_within_3.5_Å_xyz": "O 0.60 -0.16 0.41; O -0.60 0.16 -0.41; Ga -0.82 -1.60 -0.96; Zn 2.12 0.76 -0.46; In -0.08 -0.44 2.47; Zn -0.67 1.70 -1.88; O -1.11 -2.25 0.77; Zn -2.43 1.14 0.41; O -1.29 1.30 2.03; O 1.23 2.12 -1.48; O 0.47 -2.14 -2.11; O 1.13 2.75 1.31; O -2.06 2.60 -0.80; O -1.13 0.26 -3.29", "its_own_atoms'_wavenumbers_cm⁻¹": [837, 586, 516, 332, 272, 222], "formation_energy_eV": {"r²SCAN": 0.26, "HSE06": 0.39, "DD-PBE0": 0.35, "HISS": 0.24, "HSE06, relaxed": 0.39}, "to_add_for_a_free_energy_eV": {"against": "0.2 bar of O₂"}}, {"charge": "−1", "starting_structures": "8, of which 7 trapped their charge on other atoms", "its_anions": [{"atom": "O", "its_metals_(and_how_many_O_each_has)": "Ga at 1.80 Å (5 O), Zn at 1.95 Å (5 O), Zn at 1.97 Å (5 O)", "Bader_charge_e": -1.05, "spin": 0.41}], "atoms_with_at_least_0.1_of_the_hole's_spin": [{"atom": "O", "its_metals_(and_how_many_O_each_has)": "Zn at 1.92 Å (4 O), Ga at 2.05 Å (5 O), In at 2.13 Å (6 O)", "Bader_charge_e": -1.04, "spin": 0.44, "is_the_defect's_own_atom": false}, {"atom": "O", "its_metals_(and_how_many_O_each_has)": "Ga at 1.80 Å (5 O), Zn at 1.95 Å (5 O), Zn at 1.97 Å (5 O)", "Bader_charge_e": -1.05, "spin": 0.41, "from_the_first_Å": 2.28, "is_the_defect's_own_atom": true}], "from_the_chosen_site_Å": 2.91, "film's_change": {"furthest_move": "O by 0.99 Å", "move_over_0.5_Å": "1 O", "bonds_broken": "1 Zn–O"}, "atoms_within_3.5_Å_xyz": "O 0.00 0.00 0.00; Ga 0.44 -1.74 -0.16; Zn 0.23 1.42 -1.31; Zn -1.50 0.84 0.95; O 1.82 -0.87 1.07; O -1.21 2.38 -0.26; O -0.31 0.99 2.60; O -0.17 0.02 -2.82; O -2.63 -0.91 0.54; O -0.16 -2.56 1.43; O 2.19 1.78 -0.90; Zn 2.98 0.36 0.15; O -1.18 -2.38 -1.42; O 1.50 -2.42 -1.49; In 0.93 -0.77 3.00", "formation_energy_eV": {"r²SCAN": -0.54, "HSE06": -0.35, "DD-PBE0": -0.81, "HISS": -0.77, "HSE06, relaxed": -0.38}, "of_which_the_images'_correction_in_r²SCAN_eV": 0.14, "the_hole_as_it_relaxed_in_HSE06_directly,_with_that_method's_lengths_and_spins": {"its_anions": [{"atom": "O", "its_metals_(and_how_many_O_each_has)": "Ga at 1.81 Å (5 O), Zn at 1.91 Å (4 O), Zn at 2.00 Å (5 O)", "spin": 0.41}], "atoms_with_at_least_0.1_of_the_hole's_spin": [{"atom": "O", "its_metals_(and_how_many_O_each_has)": "Zn at 1.94 Å (4 O), Ga at 2.08 Å (5 O), In at 2.13 Å (5 O)", "spin": 0.53, "is_the_defect's_own_atom": false}, {"atom": "O", "its_metals_(and_how_many_O_each_has)": "Ga at 1.81 Å (5 O), Zn at 1.91 Å (4 O), Zn at 2.00 Å (5 O)", "spin": 0.41, "from_the_first_Å": 2.26, "is_the_defect's_own_atom": true}], "from_the_chosen_site_Å": 2.88, "from_the_other_charges'_forms_Å": {"0": 1.4, "−2": 0.4}, "film's_change": {"furthest_move": "O by 1.26 Å", "move_over_0.5_Å": "2 O", "bonds_broken": "3 Zn–O", "bonds_made": "1 In–O"}, "formation_energy_eV": {"HSE06, relaxed": -0.31}}}, {"charge": "−2", "starting_structures": "39", "it_is": "an oxide ion", "its_anions": [{"atom": "O", "its_metals_(and_how_many_O_each_has)": "Ga at 1.80 Å (4 O), Zn at 1.88 Å (4 O), Zn at 1.99 Å (5 O)", "Bader_charge_e": -1.29}], "from_the_chosen_site_Å": 2.87, "film's_change": {"furthest_move": "O by 1.26 Å", "move_over_0.5_Å": "3 O and 1 Ga", "bonds_broken": "1 Ga–O and 2 Zn–O", "bonds_made": "1 In–O"}, "atoms_within_3.5_Å_xyz": "O 0.00 0.00 0.00; Ga 1.24 -1.26 0.33; Zn -0.77 1.23 1.20; Zn 0.74 1.48 -1.10; O 0.33 0.26 -2.70; O -0.47 2.72 -0.05; O 0.42 -2.30 1.71; O 2.52 -0.57 1.48; O -0.97 -2.33 -1.62; Zn -2.53 -1.28 -1.19; O 1.93 -2.14 -1.13; O 0.29 1.22 2.88; Zn 0.63 -1.72 -2.66; O -2.81 -1.45 0.75; Zn -1.51 -2.25 1.88; O 2.65 1.98 -0.63", "its_own_atoms'_wavenumbers_cm⁻¹": [705, 447, 308], "formation_energy_eV": {"r²SCAN": -1.82, "HSE06": -2.11, "DD-PBE0": -3.06, "HISS": -3.14, "HSE06, relaxed": -2.14}, "of_which_the_images'_correction_in_r²SCAN_eV": 0.5, "to_add_for_a_free_energy_eV": {"against": "0.2 bar of O₂", "100 °C": 0.4}}], "between_the_charges'_forms_in_r²SCAN_Å": {"0 and −1": 1.2, "0 and −2": 1.7, "−1 and −2": 0.6}, "levels_from_the_conduction_edge_eV": {"(0/−2)": {"r²SCAN": -1.04, "HSE06": -1.25, "DD-PBE0": -1.71, "HISS": -1.69, "HSE06, relaxed": -1.27}, "(0/−1)": {"r²SCAN": -0.8, "HSE06": -0.74, "DD-PBE0": -1.16, "HISS": -1.01, "HSE06, relaxed": -0.77}, "(−1/−2)": {"r²SCAN": -1.28, "HSE06": -1.75, "DD-PBE0": -2.25, "HISS": -2.37, "HSE06, relaxed": -1.76}}, "those_levels_over_the_valence_edge_eV": {"(0/−2)": {"r²SCAN": 0.41, "HSE06": 1.38, "DD-PBE0": 1.99, "HISS": 1.83, "HSE06, relaxed": 1.45}, "(0/−1)": {"r²SCAN": 0.65, "HSE06": 1.89, "DD-PBE0": 2.54, "HISS": 2.51, "HSE06, relaxed": 1.95}, "(−1/−2)": {"r²SCAN": 0.17, "HSE06": 0.88, "DD-PBE0": 1.45, "HISS": 1.15, "HSE06, relaxed": 0.96}}, "correlation_energy_U,_the_second_electron's_level_less_the_first's_eV": {"r²SCAN": -0.48, "HSE06": -1.01, "DD-PBE0": -1.09, "HISS": -1.36, "HSE06, relaxed": -0.99}, "stablest_of_these_charges_at_the_conduction_edge,_before_any_hop": {"r²SCAN": "−2", "HSE06": "−2", "DD-PBE0": "−2", "HISS": "−2", "HSE06, relaxed": "−2"}, "those_methods_agree_on_it": true, "notes": ["Adding this defect and undoing it lowered the cell by 0.12 eV in r²SCAN, so the search began again from the lower cell, in which the chosen O may have moved, and all values are counted from that.", "At charge −1, r²SCAN's search also reached a form that is 0.13 eV lower, but isn't counted, as it traps its charge on other atoms."], "note_on_the_runs": "A run of rough relaxations has up to four, with the time of all and the steps of the longest.", "run_times": ["rough r²SCAN relaxations of a search, in our DFT code, 63 runs (154 to 155 atoms): 125 to 2,201 s each on 4 vCPUs (AMD EPYC, Intel Xeon).", "relaxations with a learned potential, and not DFT, 4 runs (155 atoms): 5 to 9 s each on one shared H100.", "r²SCAN relaxation and single point, in our DFT code, 4 runs (154 to 155 atoms): 153 to 276 s each on 8 vCPUs (AMD EPYC).", "single points in HSE06, DD-PBE0, HISS, with the search for lower states, in our DFT code, 4 runs (154 to 155 atoms): 38 to 107 s each on one H100.", "HSE06 relaxation and single point, in our DFT code, 5 runs (154 to 155 atoms): 21 to 65 s each on one H100.", "r²SCAN force constants by finite differences, in our DFT code, 3 runs (154 to 155 atoms): 411 to 1,707 s each on 8 vCPUs (Intel Xeon).", "the molecule O₂ in each method, in our DFT code (2 atoms): 270 s on 8 vCPUs (AMD EPYC).", "rough r²SCAN relaxations of a search, in our DFT code (154 atoms): 46 s on 8 vCPUs (AMD EPYC).", "single points in r²SCAN, HSE06, DD-PBE0, HISS, with the search for lower states, in our DFT code (154 atoms): 111 s on one H100.", "single points in HSE06, with the search for lower states, in our DFT code (154 atoms): 35 s on one H100.", "r²SCAN relaxation and single point, in our DFT code (154 atoms): 20 s on one H200."]}